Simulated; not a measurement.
{"formula": "Rb2TbSbTe4", "space_group": "P2/m", "property": "effective masses", "method": {"name": "r²SCAN+rVV10 without spin–orbit coupling or phonons, as the bare bands' conductivity masses, averaged over each edge's carriers at 300 K", "program": "Our DFT code and BoltzTraP2 26.3.1", "known_error": "We have no test with 4f electrons in the core, and in our tests against HSE06 with spin–orbit coupling, r²SCAN's mean masses were 8% off for the electrons of 12 semiconductors and 13% off for the holes of nine, which were mostly too light."}, "notes": ["A carrier's mass is the harmonic mean over directions.", "The distance to the next band is the least at one k-point, among the states within 0.1 eV of the edge.", "Spin–orbit coupling on its heavy atoms can change the masses markedly.", "Real 4f levels, which are left out, can lie within the gap, and then take the place of a band edge.", "Coordinates of k are in the reciprocal axes of the conventional cell.", "The remaining notes are on the crystal's structure and ground state.", "Tb is calculated as trivalent, with its 4f electrons held in the core, so their moment and levels are left out. Its PAW file is pslibrary's, regenerated with an added f projector that was set by agreement with VASP.", "The ground state leaves out spin–orbit coupling, which may narrow its gap.", "The gap in r²SCAN+rVV10 is typically 20 to 30% too narrow, by our tests."], "structure": {"cell": {"a": 7.835, "b": 4.482, "c": 8.802, "beta": 106.93}, "sites": [["Rb", "1a", 0, 0, 0], ["Rb", "1e", 0.5, 0.5, 0], ["Tb", "1f", 0, 0.5, 0.5], ["Sb", "1g", 0.5, 0, 0.5], ["Te", "2m", 0.2349, 0, 0.7007], ["Te", "2n", 0.2671, 0.5, 0.3001]], "relaxed_in": "r²SCAN+rVV10", "starting_structure": "a calculated one from the Alexandria database"}, "values": {"electron_mass_mₑ": 0.26, "electron_masses_by_direction_mₑ": {"along b": 0.15, "at 5° from a": 0.3, "at 5° from the normal to the ab plane": 0.64}, "electron_density_of_states_mass_mₑ": 0.32, "effective_density_of_conduction_states_at_300_K_per_cm3": 4.5e+18, "conduction_bottom_at": "zone-boundary point k = (0.5, 0, 0)", "distance_to_the_next_conduction_band_eV": 0.62, "hole_mass_mₑ": 0.83, "hole_masses_by_direction_mₑ": {"along a": 0.36, "along b": 1.3, "normal to the ab plane": 19}, "hole_density_of_states_mass_mₑ": 2.4, "effective_density_of_valence_states_at_300_K_per_cm3": 9.3e+19, "valence_top_at": "zone-boundary point k = (0, 0.5, 0.5)", "distance_to_the_next_valence_band_eV": 0.23}, "ground_state": {"method": "r²SCAN+rVV10", "program": "our DFT code", "energy_above_hull_meV_per_atom": 3, "magnetic_order_without_4f_moments": "none"}, "run_times": {"this_property": ["Our DFT code, r²SCAN+rVV10 single point with band energies (8 atoms, 32 k-points, bands at 52 k-points): 29 s on 4 vCPUs (Intel Xeon).", "Our DFT code, r²SCAN+rVV10 single point with band energies, 5 runs (8 atoms, 32 k-points): from 9 s (bands at 273 k-points) to 25 s (bands at 320 k-points) on 16 vCPUs, summing to 79 s.", "BoltzTraP2, band interpolation and Boltzmann transport (8 atoms, 5 bands, 799 irreducible k-points): 26 s on 4 vCPUs (Intel Xeon).", "Together these used 25 vCPU-minutes."]}}